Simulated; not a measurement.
{"formula": "La2NF2", "space_group": "P-3m1", "property": "Bader charges", "method": {"name": "r²SCAN+rVV10, with Bader's analysis of the density", "program": "our DFT code", "known_error": "In our tests on over 100 crystals, our DFT code's and VASP's mean charges of an element differed by 0.01 e in the median, and by about 0.3 e at most, in perchlorates, where our DFT code's match a calculation with all the electrons."}, "notes": ["A Bader charge is not an oxidation state: in a salt it's usually smaller, and in an alloy it also counts how the atoms share the space.", "Our own script averages the atoms' charges, and gives any maximum of the density on a bond between two like atoms of a non-metal or metalloid to those atoms.", "Electrons between the atoms, as in an electride, count as an atom's unless the density has a maximum there."], "caution": "The crystal's structure or ground state is in some doubt; see the notes after the results.", "values": {"mean_charges_e": {"La": 1.8, "N": -1.9, "F": -0.85}, "mean_basin_volumes_Å3": {"La": 20.4, "N": 16.9, "F": 13.3}}, "structure": {"cell": {"a": 3.797, "c": 6.767}, "sites": [["La", "2d", "1/3", "2/3", 0.2113], ["N", "1a", 0, 0, 0], ["F", "2d", "1/3", "2/3", 0.6079]], "relaxed_in": "r²SCAN+rVV10", "starting_structure": "a calculated one, made by putting other elements into a structure from the Materials Project or the Crystallography Open Database and relaxing it with the learned potential PET-OMat"}, "ground_state": {"method": "r²SCAN+rVV10", "program": "our DFT code", "energy_above_hull_meV_per_atom": 80, "magnetic_order": "none"}, "notes_on_the_results": {"notes": ["The remaining notes are on the crystal's structure and ground state.", "The crystal's relaxation moved far from the starting structure.", "The crystal's strongest bonds, judged by their lengths, formed layers before its relaxation, and now form a three-dimensional network."]}, "run_times": {"this_property": ["Our DFT code, r²SCAN+rVV10 single point with Bader charges (5 atoms, 1,352 k-points): 16 s on 4 vCPUs (AMD EPYC)."]}}